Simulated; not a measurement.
{"formula": "Al0.633Mn0.367As", "space_group": "F-43m", "property": "random alloy", "of": {"alloy": "Al1-xMnxAs", "x": 0.367}, "method": {"name": "r²SCAN on a special quasirandom cell of 60 atoms, at 0 K and without the entropy of mixing", "program": "The DFT code, and icet 4.0 for the arrangement", "known_error": "We have no test on such alloys, and in our tests on eight alloys of two metals, the mixing energy missed the measured or fitted one by 17 meV per atom on average, and by 48 in Cu–Au."}, "notes": ["The cell's spins were started in the ferromagnetic order that was found for MnAs. No other start was tried, so a lower state may exist, and a real alloy's spins may be disordered. The mixing energy is taken from each end member's own lowest state, which for AlAs has no moments.", "In our tests on metals, r²SCAN made strong magnets' moments 14% too large on average, and gave moments to many that have no magnetic order, which can also shift a mixing energy.", "Without a U, r²SCAN's gap in a compound with moments on an open d shell can be several times too narrow, or missing.", "The distances are means over each shared site's 4 nearest atoms."], "caution": "Some of these results are doubtful; see the notes after them.", "values": {"mixing_energy_meV_per_atom": 38.1, "interaction_parameter_eV_per_shared_site": 0.329, "formation_energy_eV_per_atom": -0.419, "net_spin_moment_μB_per_atom": 0.73, "mean_sizes_of_spin_moments_in_atomic_spheres_μB": {"Mn": 3.9, "As": 0.09}, "density_g_per_cm3": 4.03, "volume_Å3_per_atom": 23.11, "volume_above_vegards_law_percent": 0.1, "mean_nearest_neighbour_distances_Å": {"Al–As": 2.46, "Mn–As": 2.48}}, "structure": {"cell": {"a": 5.697}, "sites": [[{"Al": 0.633, "Mn": 0.367}, "4a", 0, 0, 0], ["As", "4c", 0.25, 0.25, 0.25]], "relaxed_in": "r²SCAN", "starting_structure": "one between the relaxed AlAs and MnAs, both begun in the structure of AlAs, which is a measured one from the Crystallography Open Database"}, "ground_state": {"method": "r²SCAN", "program": "dft", "energy_above_hull_meV_per_atom": 141}, "notes_on_the_results": {"notes": ["The cell has no gap in r²SCAN, so HSE06 wasn't run.", "By a learned potential, MnAs would distort in this structure and gain 190 meV per atom. Its energy and volume leave that out, while the alloy's cell was free to distort, so the mixing energy may be too low, and the departure from Vegard's law may be the distortion's.", "Among measured and predicted phases the hull is of AlAs (F-43m) and MnAs (P6_3/mmc), and lies 103 meV per atom below the end members in this structure, from which the mixing energy is taken.", "The mixing energy takes the end members on the cell's own k-points, and would be 38.1 meV per atom with them on their usual meshes. In our tests on small cells of metals, the k-points left errors of up to 4 meV per atom in the mixing energy.", "Of its spins, 2 of the 2 on As ended against the net moment, and none had turned over.", "The structure is the supercell's average, in AlAs's symmetry, and the atoms lie up to 0.07 Å from its sites. A learned potential took the relaxation's first steps, and DFT finished it.", "The formation energy is relative to fcc Al, antiferromagnetic δ-Mn (lower in r²SCAN than its usual form) and black As (not its usual form)."]}, "run_times": {"this_property": ["r²SCAN single point, 2 runs (2 atoms): 5 s (6×6×6 k-mesh, spin-polarised) and 5 s (9×9×9 k-mesh) on 4 vCPUs (Intel Xeon).", "r²SCAN relaxation (2 atoms, 6×6×6 k-mesh, 4 steps): 3 s on 4 vCPUs (Intel Xeon).", "r²SCAN single point with band energies, 4 runs (2 atoms, 6×6×6 k-mesh): from 3 s (bands at 12 k-points) to 4 s (bands at 11 k-points) on 4 vCPUs (Intel Xeon), summing to 15 s.", "The learned potential PET-OMat, first guess at the structure, which DFT may not use (2 atoms): 11 s on 4 vCPUs (AMD EPYC).", "r²SCAN single point, 11 runs: from 5 s (2 atoms, 6×6×6 k-mesh, spin-polarised) to 44 s (2 atoms, 2,400 k-points, spin-polarised) on 4 vCPUs (AMD EPYC), summing to 2.7 min.", "r²SCAN single point, 2 runs (spin-polarised): 12 s (8 atoms, 675 k-points) and 5.7 min (60 atoms, 80 k-points) on 16 vCPUs (AMD EPYC).", "r²SCAN relaxation, 5 runs (spin-polarised): from 7 s (2 atoms, 9×9×9 k-mesh, 2 steps) to 21 s (2 atoms, 17×17×17 k-mesh, 4 steps) on 4 vCPUs (AMD EPYC), summing to 64 s.", "r²SCAN relaxation, 5 runs (spin-polarised): from 9 s (4 atoms, 500 k-points, 7 steps) to 4.2 min (60 atoms, 36 k-points, 5 steps) on 16 vCPUs (AMD EPYC), summing to 5.2 min.", "r²SCAN single point with band energies, 2 runs (2 atoms, 17×17×17 k-mesh, spin-polarised): 13 s (bands at 17 k-points) and 17 s (bands at 145 k-points) on 4 vCPUs (AMD EPYC).", "The learned potential PET-OMat, relaxations of the shaken end members, with the choice of their supercell (60 atoms): 3.9 min on 4 vCPUs (AMD EPYC).", "icet and the learned potential PET-OMat, search for a special quasirandom structure, and its relaxation to start DFT from (60 atoms): 21 s on 4 vCPUs (Intel Xeon).", "Together these used 3.6 vCPU-hours.", "Its runs, timed or not, include those on its pure end members."]}}